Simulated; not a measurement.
{"formula": "CsTl2(CO3)2", "space_group": "P-1", "property": "electric field gradients and quadrupole couplings", "method": {"name": "r²SCAN", "program": "dft", "known_error": "In our tests on 74 crystals, 83 quadrupole couplings of various elements lay typically 10% from the measured ones, and within 25% four times in five, though small ones can be far off."}, "notes": ["The gradients are for atoms at rest. Vzz is the tensor's principal value of largest size. A coupling is the size of eQVzz/h, for the isotope's tabulated quadrupole moment Q (Stone, IAEA, INDC(NDS)-0833, 2021). A site's number counts its element's sites in the structure's order.", "Spin–orbit coupling is left out, which can move the gradients at and beside Tl. In our tests it moved some heavy elements' by next to nothing, and Bi's in Bi₂Se₃ by over half.", "We haven't compared a gradient at Tl with measurement, so the known error doesn't cover it."], "caution": "Some of these results are doubtful; see the notes after them.", "values": {"sites": {"Cs": {"Vzz_1e21_V_per_m2": -7.66, "asymmetry": 0.77, "isotope": "133Cs", "quadrupole_coupling_size_MHz": 0.636, "highest_NQR_line_MHz": 0.128}, "Tl": {"Vzz_1e21_V_per_m2": 16.7, "asymmetry": 0.89}, "C": {"Vzz_1e21_V_per_m2": 2.79, "asymmetry": 0.4}, "O1": {"Vzz_1e21_V_per_m2": 11.1, "asymmetry": 0.95, "Vzz_axis": "towards a neighbouring C", "isotope": "17O", "quadrupole_coupling_size_MHz": 6.88, "highest_NQR_line_MHz": 1.83}, "O2": {"Vzz_1e21_V_per_m2": 10.6, "asymmetry": 0.24, "Vzz_axis": "towards a neighbouring C", "isotope": "17O", "quadrupole_coupling_size_MHz": 6.54, "highest_NQR_line_MHz": 1.94}, "O3": {"Vzz_1e21_V_per_m2": -10.8, "asymmetry": 0.94, "Vzz_axis": "at 89° to its shortest bond (to C)", "isotope": "17O", "quadrupole_coupling_size_MHz": 6.69, "highest_NQR_line_MHz": 1.79}}}, "structure": {"cell": {"a": 4.917, "b": 5.816, "c": 7.981, "alpha": 94.74, "beta": 104.88, "gamma": 113.14}, "sites": [["Cs", "1a", 0, 0, 0], ["Tl", "2i", 0.3549, 0.178, 0.5577], ["C", "2i", 0.0905, 0.5713, 0.7122], ["O", "2i", 0.1056, 0.3594, 0.7303], ["O", "2i", 0.1878, 0.431, 0.3396], ["O", "2i", 0.3275, 0.7828, 0.7455]], "relaxed_in": "r²SCAN", "starting_structure": "a calculated one from the Alexandria database"}, "ground_state": {"method": "r²SCAN", "program": "dft", "energy_above_hull_meV_per_atom": 50, "magnetic_order": "none"}, "notes_on_the_results": {"notes": ["By Löwdin's projections, O1's p orbital along the axis of Vzz holds 1.42 electrons, and the two across it 1.70 each on average; O2's p orbital along the axis of Vzz holds 1.41 electrons, and the two across it 1.69 each on average; O3's p orbital along the axis of Vzz holds 1.76 electrons, and the two across it 1.52 each on average. These counts move charge from anions to cations, so they compare only between sites with like neighbours, and to about 0.03 electron. In our tests such counts followed large changes of a gradient, but not always those of about 10%.", "At Cs, Tl and C, a coarser mesh of k-points may change the gradient by up to a quarter, or by 0.04 × 10²¹ V/m² where it is small.", "Where the asymmetry is near 1, Vzz's sign and axis say little.", "The remaining notes are on the crystal's structure and ground state.", "The ground state's Fermi level lies about 1.2 eV below a gap of about 2.3 eV, with 1 hole between them for every 11 atoms."]}, "run_times": {"this_property": ["r²SCAN single point with electric field gradients, 2 runs (11 atoms): 17 s (462 k-points) and 32 s (1,001 k-points) on 16 vCPUs (Intel Xeon).", "r²SCAN single point (11 atoms, 462 k-points): 36 s on 16 vCPUs (Intel Xeon).", "Together these used 23 vCPU-minutes."]}}